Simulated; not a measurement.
{"formula": "Sr3Zn4", "space_group": "Cmcm", "property": "electric field gradients and quadrupole couplings", "method": {"name": "r²SCAN", "program": "dft", "known_error": "In our tests on 74 crystals, 83 quadrupole couplings of various elements lay typically 10% from the measured ones, and within 25% four times in five, though small ones can be far off."}, "notes": ["The gradients are for atoms at rest. Vzz is the tensor's principal value of largest size. A coupling is the size of eQVzz/h, for the isotope's tabulated quadrupole moment Q (Stone, IAEA, INDC(NDS)-0833, 2021). A site's number counts its element's sites in the structure's order."], "caution": "Some of these results are doubtful; see the notes after them.", "values": {"sites": {"Sr1": {"Vzz_1e21_V_per_m2": 2.66, "asymmetry": 0.41, "isotope": "87Sr", "quadrupole_coupling_size_MHz": 19.6, "highest_NQR_line_MHz": 3.22}, "Sr2": {"Vzz_1e21_V_per_m2": -3.72, "asymmetry": 0.66, "isotope": "87Sr", "quadrupole_coupling_size_MHz": 27.5, "highest_NQR_line_MHz": 4.41}, "Zn1": {"Vzz_1e21_V_per_m2": -4.42, "asymmetry": 0.55, "Vzz_axis": "along a", "isotope": "67Zn", "quadrupole_coupling_size_MHz": 13.0, "highest_NQR_line_MHz": 3.71}, "Zn2": {"Vzz_1e21_V_per_m2": 3.12, "asymmetry": 0.1, "Vzz_axis": "along a", "isotope": "67Zn", "quadrupole_coupling_size_MHz": 9.2, "highest_NQR_line_MHz": 2.75}, "Zn3": {"Vzz_1e21_V_per_m2": 5.33, "asymmetry": 0.08, "Vzz_axis": "at 82° to its shortest bond (to Zn)", "isotope": "67Zn", "quadrupole_coupling_size_MHz": 15.7, "highest_NQR_line_MHz": 4.71}}}, "structure": {"cell": {"a": 4.577, "b": 11.466, "c": 14.569}, "sites": [["Sr", "4c", 0, 0.0254, 0.25], ["Sr", "8f", 0, 0.263, 0.6045], ["Zn", "4a", 0, 0, 0], ["Zn", "4c", 0, 0.3314, 0.25], ["Zn", "8f", 0, 0.449, 0.0814]], "relaxed_in": "r²SCAN", "starting_structure": "a calculated one from the Alexandria database"}, "ground_state": {"method": "r²SCAN", "program": "dft", "energy_above_hull_meV_per_atom": 18, "magnetic_order": "none"}, "notes_on_the_results": {"notes": ["At Sr1 and Sr2, a coarser mesh of k-points may change the gradient by up to a quarter, or by 0.04 × 10²¹ V/m² where it is small.", "The remaining notes are on the crystal's structure and ground state.", "Another structure of this formula, one built by analogy with a form of Sr₃Ga₄, in space group Immm, lies 13 meV per atom below the crystal."]}, "run_times": {"this_property": ["r²SCAN single point with electric field gradients, 2 runs (14 atoms): 13 s (480 k-points) and 19 s (288 k-points) on 16 vCPUs (AMD EPYC)."]}}